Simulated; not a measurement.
{"material": "amorphous Si₇₆Zr₂₄ oxynitride with 68% N", "family": "silicate glasses and oxynitrides", "design": {"base": "Si", "second": "Zr", "second_percent": 24, "third": null, "third_percent": 0, "fourth": null, "fourth_percent": 0, "nitrogen": 68}, "nominal_atomic_percent": {"N": 40.72, "O": 19.16, "Si": 30.49, "Zr": 9.63}, "method": "One cell of this glass, which learned potentials quenched from the melt and DFT then relaxed. One cell's values scatter about the glass's. Springs kept the hot anions from pairing. So fast a quench leaves more disorder than a real glass has, and the composition may really crystallise or unmix. VASP then calculated the cells in r²SCAN+rVV10 at one k-point, without spin. A cell counts as relaxed if no force is over 0.15 eV/Å. A learned potential proposes how the ions follow a strain or a field, and directions in which it slides are pinned. That can leave one cell's modulus a fifth too high. The moduli are Voigt's averages, an upper bound. Neighbours are counted within 1.32 times the cation's usual distance to its three nearest anions, and their means are over the cations. The mean bond length averages each kind of bond's median. The formation energy is from the elements' crystals and molecules, whose runs had their own cutoff and k-meshes, with no correction. The electrons' responses are plain r²SCAN's. The spectrum is of independent electrons on a finer mesh, with the empty bands raised by HSE06's shift. Tauc's line is fitted where α is 30,000 to 200,000 per cm, and no gap is given where it ends well below the cells' lowest transitions. The index is at 633 nm, from ε∞ in a finite field, with that spectrum's dispersion.", "check_against_measurements": {"summary": "Against measurements on dense films and bulk glasses of oxides and oxynitrides, this method's mean error, and its root-mean-square error in a change, were: density 1% low and 5% (45 cases); Young's modulus 18% low and 21% (29 cases); index 1% high and 3% (34 cases); dielectric constant κ 3% low and 37% (76 cases); Tauc gap 13% low and 23% (31 cases, and 1 with no value). Over amorphous materials of all sorts, they were 1% high and 2% for 50 bond lengths, and 1% high and 13% for 53 coordination numbers. No formation energy or thermal conductivity was compared.", "properties": {"density": {"bar": "met", "least_change_taken_as_resolved": "12%"}, "Young's modulus": {"bar": "missed, with an error in a change of 21% (23% among films), against a bar of 11% and 64% for predicting no change", "least_change_taken_as_resolved": "26%"}, "refractive index": {"bar": "missed, with an error in a change of 4.1% among films, against a bar of 3.5% and 19% for predicting no change", "least_change_taken_as_resolved": "7%"}, "dielectric constant κ": {"bar": "missed, with an error in a change of 37% (45% among films), against a bar of 15% and 90% for predicting no change", "least_change_taken_as_resolved": "45%"}, "Tauc gap": {"bar": "missed, with an error in a change of 23%, against a bar of 9% and 39% for predicting no change", "least_change_taken_as_resolved": "26%"}, "mean bond length": {"bar": "missed, with an error in a change of 2.7% among films, against a bar of 2% and 22% for predicting no change", "least_change_taken_as_resolved": "4%"}, "mean coordination number": {"bar": "missed, with an error in a change of 13% (15% among films), against a bar of 10% and 69% for predicting no change", "least_change_taken_as_resolved": "17%"}}}, "atoms_in_the_cell": {"N": 42, "O": 19, "Si": 31, "Zr": 10}, "density_g_per_cm3": 3.592, "youngs_modulus_gpa": 187.952, "mean_coordination": 4.366, "mean_bond_length_angstrom": 1.852, "formation_energy_ev_per_atom": -1.74, "bulk_modulus_gpa": 142.556, "shear_modulus_gpa": 73.404, "failures": [], "structure_from_the_learned_potential": {"cubic_cell_side_angstrom": 10.734, "positions_angstrom": {"N": [[0.223, 4.942, 3.893], [0.476, 4.943, 8.428], [0.929, 9.059, 0.968], [10.335, 1.042, 0.97], [9.945, 3.055, 7.564], [4.396, 6.675, 0.252], [6.86, 7.529, 1.489], [6.5, 4.774, 0.781], [7.104, 3.58, 7.089], [7.664, 2.192, 0.601], [3.014, 9.25, 6.219], [8.878, 2.134, 5.379], [8.314, 4.861, 9.22], [3.251, 8.429, 3.004], [10.06, 3.089, 10.3], [2.017, 0.138, 2.906], [8.936, 3.378, 2.639], [5.681, 9.026, 6.371], [0.478, 1.956, 4.111], [8.987, 0.397, 9.19], [4.477, 7.39, 8.114], [5.988, 1.939, 5.072], [6.085, 2.745, 2.498], [1.78, 4.107, 6.146], [2.92, 5.603, 2.857], [7.839, 0.73, 3.223], [4.331, 4.094, 4.748], [6.926, 6.437, 7.101], [7.025, 9.186, 8.418], [9.201, 5.197, 6.17], [0.032, 7.648, 4.885], [5.409, 6.134, 2.996], [0.885, 3.521, 1.961], [9.001, 8.826, 2.317], [1.847, 6.9, 7.229], [9.143, 8.464, 10.238], [2.101, 1.996, 0.013], [9.2, 6.273, 1.221], [3.25, 0.32, 8.888], [0.368, 0.69, 6.859], [7.989, 6.282, 4.067], [4.282, 2.869, 7.224]], "O": [[0.593, 9.849, 9.21], [0.881, 6.364, 1.775], [10.054, 10.283, 4.75], [7.667, 10.663, 5.914], [2.932, 5.405, 9.252], [6.415, 8.541, 3.841], [9.912, 9.225, 7.261], [4.989, 2.612, 10.568], [7.229, 10.112, 0.318], [3.568, 2.247, 3.128], [2.808, 1.705, 5.372], [4.871, 10.446, 3.136], [5.564, 5.092, 8.953], [1.823, 2.42, 8.143], [8.394, 8.088, 5.815], [3.675, 9.914, 0.82], [3.963, 6.864, 5.293], [1.046, 7.256, 9.83], [6.077, 0.974, 7.596]], "Si": [[5.858, 2.407, 6.773], [5.678, 6.196, 1.244], [3.288, 3.37, 5.939], [8.031, 9.7, 9.682], [1.401, 5.037, 2.596], [9.829, 8.832, 5.663], [9.774, 4.119, 8.901], [10.331, 1.128, 5.384], [1.583, 6.175, 8.711], [6.789, 7.07, 3.237], [3.427, 10.011, 2.413], [6.099, 3.118, 0.816], [8.74, 3.515, 6.447], [6.608, 10.237, 7.094], [7.532, 1.169, 4.863], [0.899, 3.507, 7.475], [8.535, 7.777, 0.991], [10.27, 10.574, 8.087], [4.125, 5.653, 4.013], [9.114, 1.575, 10.532], [6.982, 5.007, 8.126], [5.024, 2.746, 3.813], [2.207, 1.576, 3.765], [6.08, 7.896, 7.572], [7.759, 2.221, 2.379], [4.393, 6.17, 9.352], [3.285, 7.646, 6.824], [0.641, 2.489, 0.63], [10.473, 3.356, 3.294], [0.14, 8.559, 10.276], [8.091, 6.469, 5.794]], "Zr": [[2.651, 7.374, 1.449], [8.542, 4.523, 0.656], [9.864, 6.742, 3.176], [10.616, 10.271, 2.404], [2.111, 10.721, 10.571], [0.489, 5.84, 5.899], [6.907, 9.828, 2.27], [3.563, 2.325, 9.229], [2.5, 0.333, 7.024], [4.477, 8.959, 4.683]]}}, "structure_relaxed_by_dft": {"cubic_cell_side_angstrom": 10.734, "positions_angstrom": {"N": [[0.222, 4.947, 3.89], [0.478, 4.942, 8.436], [0.927, 9.058, 0.982], [10.331, 1.044, 0.969], [9.949, 3.058, 7.563], [4.388, 6.668, 0.254], [6.856, 7.525, 1.487], [6.496, 4.771, 0.785], [7.1, 3.58, 7.1], [7.658, 2.202, 0.604], [3.012, 9.251, 6.209], [8.873, 2.133, 5.385], [8.31, 4.856, 9.224], [3.247, 8.436, 2.996], [10.055, 3.097, 10.312], [2.009, 0.144, 2.898], [8.937, 3.376, 2.641], [5.687, 9.018, 6.365], [0.475, 1.959, 4.126], [8.982, 0.4, 9.189], [4.476, 7.386, 8.111], [5.989, 1.94, 5.07], [6.074, 2.734, 2.49], [1.78, 4.115, 6.13], [2.919, 5.606, 2.873], [7.839, 0.731, 3.224], [4.34, 4.091, 4.752], [6.929, 6.434, 7.094], [7.028, 9.181, 8.415], [9.19, 5.19, 6.173], [0.044, 7.646, 4.877], [5.405, 6.145, 3.001], [0.902, 3.494, 1.983], [8.997, 8.836, 2.319], [1.833, 6.91, 7.228], [9.144, 8.474, 10.239], [2.095, 1.995, 0.003], [9.203, 6.288, 1.213], [3.251, 0.318, 8.884], [0.361, 0.692, 6.865], [8.016, 6.287, 4.053], [4.276, 2.851, 7.219]], "O": [[0.587, 9.845, 9.217], [0.884, 6.327, 1.762], [10.058, 10.28, 4.745], [7.678, 10.657, 5.914], [2.933, 5.399, 9.232], [6.428, 8.542, 3.838], [9.933, 9.209, 7.26], [4.995, 2.6, 10.554], [7.23, 10.113, 0.325], [3.557, 2.262, 3.126], [2.804, 1.704, 5.366], [4.851, 10.458, 3.17], [5.571, 5.102, 8.963], [1.831, 2.428, 8.121], [8.404, 8.089, 5.815], [3.692, 9.956, 0.822], [3.965, 6.862, 5.294], [1.058, 7.259, 9.837], [6.084, 0.972, 7.588]], "Si": [[5.857, 2.409, 6.772], [5.676, 6.195, 1.244], [3.284, 3.364, 5.937], [8.026, 9.705, 9.68], [1.412, 5.01, 2.604], [9.838, 8.829, 5.66], [9.773, 4.119, 8.901], [10.324, 1.129, 5.394], [1.58, 6.178, 8.711], [6.799, 7.064, 3.234], [3.42, 10.022, 2.414], [6.096, 3.113, 0.811], [8.733, 3.515, 6.451], [6.609, 10.23, 7.089], [7.532, 1.165, 4.865], [0.898, 3.512, 7.464], [8.524, 7.788, 0.99], [10.265, 10.568, 8.085], [4.129, 5.65, 4.024], [9.108, 1.577, 10.536], [6.985, 5.012, 8.126], [5.022, 2.744, 3.811], [2.194, 1.582, 3.754], [6.08, 7.895, 7.567], [7.757, 2.222, 2.382], [4.391, 6.172, 9.352], [3.277, 7.653, 6.835], [0.636, 2.483, 0.635], [10.467, 3.353, 3.306], [0.138, 8.554, 10.288], [8.093, 6.469, 5.78]], "Zr": [[2.65, 7.35, 1.468], [8.536, 4.54, 0.664], [9.902, 6.758, 3.154], [10.612, 10.276, 2.416], [2.117, 10.719, 10.56], [0.479, 5.845, 5.899], [6.904, 9.836, 2.279], [3.558, 2.331, 9.232], [2.497, 0.337, 7.016], [4.476, 8.942, 4.677]]}}, "run_times": ["melt and quench on the learned potential PET-MAD-S 1.6 (with VASP's single points, to correct its pressure), 6 runs (100 to 102 atoms): 6,027 to 6,650 s each on 4 vCPUs (AMD EPYC).", "r²SCAN+rVV10 relaxation in VASP, 6 runs (100 to 102 atoms): 252 to 966 s each on 16 vCPUs (AMD EPYC).", "r²SCAN response to a field in VASP, 4 runs (100 to 102 atoms): 755 to 1,667 s each on 16 vCPUs (AMD EPYC, Intel Xeon).", "r²SCAN+rVV10 force constants in VASP, 4 runs (100 to 102 atoms): 371 to 671 s each on 16 vCPUs (AMD EPYC).", "r²SCAN+rVV10 elastic constants in VASP, 6 runs (100 to 102 atoms): 619 to 1,012 s each on 16 vCPUs (AMD EPYC).", "HSE06 levels in VASP, 4 runs (100 to 102 atoms): 94 to 198 s each on 16 vCPUs (AMD EPYC, Intel Xeon).", "r²SCAN optical spectrum in VASP, 4 runs (100 to 102 atoms): 404 to 729 s each on 16 vCPUs (AMD EPYC)."]}